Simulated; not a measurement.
{"material": "amorphous SiO₂/largely crystalline HfO₂ with an oxide layer of 75% V and 25% Lu", "family": "dipole layers between amorphous silica and largely crystalline hafnia", "design": {"dopant": "Lu", "codopant": "V", "share": 75}, "added_cations_1e14_per_cm2": {"Lu": 1.81, "V": 5.44}, "method": "Learned potentials made this structure. NEP89 quenched the two films, and PET-MAD relaxed them, and then, with every mass set to 25 u, melted the middle of the stack at 5000 K, held it at 3200 K for 4.5 ps, cooled it to 1400 K in 9 ps and then to 100 K, and relaxed it. r²SCAN at 500 eV (PAW, Γ point, dipole correction) then relaxed it for up to 12 steps, towards 0.12 eV/Å. Atoms tagged 0 stayed where the potentials put them, and those tagged 2 moved as one body. The undoped stacks' and crystalline oxides' values were calculated beforehand in the DFT code, with the same PAW files. A threshold shift is the vacuum step of a blank, which is the same stack with a layer of HfO₂, less this stack's.", "check_against_measurements": "This method missed its check: for six elements, differences between mean shifts were 0.32 V off, where 0.25 was allowed and predicting no change gives 0.44. That supports a large change's direction, and not its size. The other quantities are unchecked. No measured shift was compared for Lu. No measured shift was compared for V.", "limits": "There is no silicon channel, gate metal or fixed charge, and the layer was put at the interface by hand. The potentials have no explicit long-range electrostatics. PET-MAD's energies favour large dipoles more than r²SCAN's do, so it probably exaggerates differences between layers. The slab's free faces can set its gap. The melt's height is fixed by an assumed volume for each oxide, which the added thickness mostly repeats.", "note": "This is one small glass. Its step scatters from glass to glass by 0.6 to 1.2 V, depending on the layer, so only the mean of many is a prediction. A state's shares are as the DFT code divides it among the atoms, and another division would give other shares.", "zero_of_the_shifts": "The blank only adds HfO₂ to HfO₂, which should shift nothing, yet its vacuum step lies 0.26 ± 0.05 V from that of the stack with no layer, for an unknown cause. So the zero of these shifts is unsure by about that much, and those from the blank were mostly more negative than the measured ones. This layer's mean shift is negative from the blank and positive from the stack with no layer, so the calculation doesn't show which way it moves a threshold.", "threshold_shift_of_all_cells_V": {"mean": -0.112, "standard_error": 0.066, "cells": 127, "mean_from_the_stack_with_no_layer": 0.15}, "r2SCAN": {"vacuum_step_hafnia_less_silica_eV": -0.596, "slab_gap_eV": 1.042, "highest_filled_state_shares": {"Si": 0.0, "O": 0.94, "Hf": 0.04, "V": 0.02, "Lu": 0.0}, "lowest_empty_state_shares": {"Si": 0.02, "O": 0.26, "Hf": 0.0, "V": 0.71, "Lu": 0.0}, "threshold_shift_V": -0.93, "largest_force_left_eV_per_angstrom": 0.098, "dopants": {"Lu": {"effective_coordination_number": 4.53, "oxygen_bond_angstrom": 2.14, "share_of_its_oxygens_on_Si": 0.6, "share_of_its_oxygens_on_Hf": 0.0}, "V": {"effective_coordination_number": 3.6, "oxygen_bond_angstrom": 1.703, "share_of_its_oxygens_on_Si": 0.35, "share_of_its_oxygens_on_Hf": 0.3}}, "Si_O_Si_bridges": 39, "oxygens_on_one_Si": 18, "O_O_bonds": 0}, "structure_from_the_learned_potentials": {"cell_angstrom": [10.5, 10.5, 30.0], "elements": "Si Si O O Si O Si O Si Si O O O O O O Si O O Si O O Si O O O O O Si O O O O Si O O Si Si O O Si O Si Si O O Si Si O O O O O O Si O O O O O O O Si O O Si O Si Si O O Si O O O Hf Hf O Hf Hf O Hf Hf O O O O O O Hf O O O O O O O O O Hf Hf O O O Hf Hf O O O Hf O O O O Hf O Hf O O Hf Hf O Hf Hf Hf Hf O O O O O Hf O Hf O O O O O Hf O O O Hf O O O O O V O V O O O O O O Lu V Lu V O O V V O O O O", "tags": "10101111000111100010000110110000000110011110001110101001110001100001000111221222111212212211122122212112111212222121112212112121112222112121112211111111111111111111111111", "positions_angstrom": [[1.31, 5.98, 13.318], [3.743, 7.962, 6.251], [5.236, 7.204, 18.963], [6.683, 7.696, 8.146], [9.966, 5.088, 10.91], [1.363, 7.962, 9.518], [7.247, 9.322, 20.173], [2.714, 5.617, 9.325], [7.82, 4.75, 7.304], [2.595, 2.684, 7.58], [5.491, 1.182, 6.417], [0.5, 2.686, 14.674], [6.19, 4.187, 12.384], [6.195, 1.512, 12.318], [6.064, 10.039, 10.577], [7.615, 5.301, 8.822], [2.109, 6.927, 8.56], [10.08, 1.79, 8.417], [6.335, 6.393, 10.65], [6.416, 6.373, 9.03], [4.412, 10.348, 8.379], [3.906, 3.559, 7.9], [4.159, 0.345, 6.843], [6.992, 9.388, 12.938], [8.932, 8.217, 14.389], [9.396, 4.462, 7.141], [8.418, 0.558, 11.46], [4.302, 1.441, 10.56], [6.806, 7.455, 6.534], [1.114, 6.364, 7.428], [6.284, 1.548, 8.914], [2.072, 2.208, 9.017], [2.573, 7.153, 5.399], [4.028, 4.717, 9.02], [5.128, 5.672, 8.368], [0.015, 3.788, 10.062], [10.241, 7.98, 9.623], [6.64, 1.864, 7.348], [7.368, 5.939, 6.279], [0.521, 5.282, 12.09], [2.333, 7.31, 17.148], [2.839, 5.285, 13.252], [9.965, 0.07, 11.488], [9.496, 8.738, 6.606], [3.752, 9.564, 5.951], [1.523, 3.654, 6.907], [6.926, 0.076, 11.869], [0.529, 2.303, 9.612], [4.576, 4.05, 10.378], [0.493, 5.216, 5.211], [8.485, 1.501, 14.34], [6.892, 3.44, 7.071], [1.323, 7.56, 13.274], [9.544, 8.254, 8.167], [1.056, 6.641, 5.836], [9.83, 6.485, 10.077], [9.941, 9.144, 10.705], [0.384, 1.219, 10.803], [3.296, 7.754, 7.815], [2.926, 1.389, 6.69], [8.011, 1.134, 6.951], [1.972, 2.599, 17.225], [7.047, 5.546, 11.88], [10.473, 7.84, 5.654], [5.292, 7.533, 5.918], [9.605, 1.288, 6.923], [10.063, 10.273, 6.541], [5.244, 0.511, 9.586], [0.107, 3.94, 6.203], [7.954, 8.522, 6.064], [10.096, 2.412, 5.814], [7.468, 8.085, 13.836], [0.384, 2.258, 21.102], [9.68, 4.074, 16.964], [1.851, 4.036, 22.972], [8.57, 0.535, 24.354], [6.52, 2.056, 19.076], [4.569, 7.54, 22.778], [3.324, 0.537, 24.363], [5.985, 2.286, 23.253], [0.187, 0.496, 19.097], [1.498, 9.356, 19.42], [1.742, 2.33, 19.301], [9.821, 4.039, 22.768], [0.717, 5.482, 14.734], [9.82, 0.538, 22.772], [4.62, 2.29, 24.73], [3.13, 9.203, 20.775], [4.57, 0.54, 22.776], [0.737, 5.787, 23.254], [7.364, 2.707, 17.255], [4.133, 7.973, 13.705], [8.477, 9.326, 21.267], [9.818, 7.538, 22.769], [1.85, 7.539, 22.974], [5.828, 9.226, 21.011], [9.868, 2.289, 24.728], [7.428, 9.288, 24.778], [7.427, 5.783, 24.783], [0.963, 4.117, 16.15], [5.984, 9.287, 23.256], [2.899, 4.104, 19.222], [4.782, 2.479, 17.647], [2.177, 2.287, 24.789], [9.466, 7.484, 20.697], [9.475, 0.65, 20.626], [3.135, 2.302, 20.852], [2.178, 9.288, 24.788], [0.45, 9.344, 21.124], [3.322, 7.537, 24.365], [7.099, 0.537, 22.962], [4.57, 4.044, 22.778], [1.85, 0.537, 22.975], [3.639, 0.77, 15.977], [0.737, 2.286, 23.257], [5.662, 2.232, 21.068], [6.706, 5.985, 19.289], [3.114, 5.897, 20.868], [9.869, 9.283, 24.728], [8.573, 7.533, 24.355], [9.597, 3.997, 20.699], [7.426, 2.284, 24.777], [4.151, 0.535, 20.615], [4.259, 7.512, 20.609], [0.736, 9.286, 23.257], [1.628, 5.729, 19.472], [7.1, 4.037, 22.963], [2.681, 7.613, 18.761], [5.683, 5.864, 21.169], [0.393, 4.057, 19.209], [7.096, 7.535, 22.97], [3.322, 4.037, 24.364], [9.868, 5.784, 24.725], [8.573, 4.034, 24.353], [0.391, 5.79, 21.162], [8.396, 2.476, 20.201], [4.619, 5.788, 24.74], [5.085, 5.548, 14.607], [2.176, 5.788, 24.784], [4.356, 4.039, 20.658], [2.666, 0.514, 19.125], [8.449, 5.656, 20.411], [4.621, 9.289, 24.734], [5.982, 5.784, 23.261], [10.486, 0.235, 15.653], [5.9, 4.085, 19.327], [7.389, 5.554, 17.452], [6.407, 8.004, 15.102], [7.723, 0.201, 19.437], [3.971, 4.314, 14.178], [1.325, 8.409, 16.614], [10.148, 1.232, 14.417], [4.954, 2.883, 14.893], [7.231, 6.691, 12.998], [0.017, 10.489, 13.035], [8.471, 4.839, 11.504], [7.794, 4.369, 15.015], [0.255, 7.548, 19.246], [0.376, 8.731, 14.71], [4.814, 7.301, 14.952], [6.866, 2.791, 14.04], [4.91, 2.769, 11.524], [1.685, 5.799, 17.324], [5.318, 0.508, 19.095], [3.72, 2.296, 16.404], [8.012, 4.176, 16.671], [2.99, 4.072, 15.516], [7.708, 7.915, 19.479], [3.781, 2.957, 12.669], [3.739, 7.29, 16.335]]}, "structure_after_r2SCAN": {"cell_angstrom": [10.5, 10.5, 30.0], "elements": "Si Si O O Si O Si O Si Si O O O O O O Si O O Si O O Si O O O O O Si O O O O Si O O Si Si O O Si O Si Si O O Si Si O O O O O O Si O O O O O O O Si O O Si O Si Si O O Si O O O Hf Hf O Hf Hf O Hf Hf O O O O O O Hf O O O O O O O O O Hf Hf O O O Hf Hf O O O Hf O O O O Hf O Hf O O Hf Hf O Hf Hf Hf Hf O O O O O Hf O Hf O O O O O Hf O O O Hf O O O O O V O V O O O O O O Lu V Lu V O O V V O O O O", "tags": "10101111000111100010000110110000000110011110001110101001110001100001000111221222111212212211122122212112111212222121112212112121112222112121112211111111111111111111111111", "positions_angstrom": [[1.247, 5.969, 13.252], [3.743, 7.962, 6.251], [5.022, 7.42, 19.102], [6.683, 7.696, 8.146], [9.915, 5.08, 10.893], [1.357, 7.966, 9.508], [7.022, 9.507, 20.293], [2.71, 5.614, 9.318], [7.82, 4.75, 7.304], [2.595, 2.684, 7.58], [5.491, 1.182, 6.417], [0.281, 2.742, 14.838], [6.149, 4.169, 12.399], [6.15, 1.499, 12.355], [6.047, 10.046, 10.577], [7.615, 5.301, 8.822], [2.109, 6.927, 8.56], [10.08, 1.79, 8.417], [6.306, 6.38, 10.647], [6.416, 6.373, 9.03], [4.412, 10.348, 8.379], [3.906, 3.559, 7.9], [4.159, 0.345, 6.843], [6.92, 9.374, 12.939], [8.885, 8.203, 14.317], [9.396, 4.462, 7.141], [8.374, 0.562, 11.469], [4.302, 1.455, 10.562], [6.806, 7.455, 6.534], [1.114, 6.364, 7.428], [6.284, 1.548, 8.914], [2.072, 2.208, 9.017], [2.573, 7.153, 5.399], [4.028, 4.717, 9.02], [5.128, 5.672, 8.368], [-0.026, 3.813, 9.997], [10.239, 8.001, 9.636], [6.64, 1.864, 7.348], [7.368, 5.939, 6.279], [0.442, 5.157, 12.107], [2.27, 7.399, 17.187], [2.776, 5.287, 13.184], [9.933, 0.113, 11.49], [9.496, 8.738, 6.606], [3.752, 9.564, 5.951], [1.523, 3.654, 6.907], [6.884, 0.078, 11.886], [0.522, 2.326, 9.605], [4.566, 4.053, 10.38], [0.493, 5.216, 5.211], [8.36, 1.451, 14.426], [6.892, 3.44, 7.071], [1.21, 7.539, 13.056], [9.544, 8.254, 8.167], [1.056, 6.641, 5.836], [9.818, 6.516, 10.119], [9.943, 9.192, 10.694], [0.351, 1.267, 10.813], [3.296, 7.754, 7.815], [2.926, 1.389, 6.69], [8.011, 1.134, 6.951], [1.807, 2.809, 17.324], [6.999, 5.525, 11.883], [10.473, 7.84, 5.654], [5.292, 7.533, 5.918], [9.605, 1.288, 6.923], [10.063, 10.273, 6.541], [5.235, 0.523, 9.59], [0.107, 3.94, 6.203], [7.954, 8.522, 6.064], [10.096, 2.412, 5.814], [7.397, 8.066, 13.83], [0.151, 2.453, 21.212], [9.498, 4.537, 16.975], [1.591, 4.231, 23.092], [8.31, 0.73, 24.473], [6.319, 2.263, 19.214], [4.309, 7.736, 22.898], [3.064, 0.732, 24.483], [5.725, 2.482, 23.373], [-0.043, 0.666, 19.224], [1.285, 9.543, 19.562], [1.52, 2.524, 19.429], [9.561, 4.234, 22.887], [0.684, 5.576, 14.715], [9.56, 0.733, 22.891], [4.36, 2.486, 24.849], [2.896, 9.386, 20.888], [4.31, 0.736, 22.895], [0.477, 5.982, 23.373], [7.328, 2.925, 17.47], [3.916, 8.038, 13.965], [8.242, 9.51, 21.394], [9.558, 7.734, 22.888], [1.59, 7.734, 23.093], [5.599, 9.426, 21.126], [9.608, 2.485, 24.847], [7.168, 9.483, 24.897], [7.167, 5.978, 24.902], [0.791, 4.287, 16.219], [5.724, 9.482, 23.375], [2.675, 4.291, 19.343], [4.664, 2.655, 17.643], [1.917, 2.483, 24.908], [9.241, 7.674, 20.802], [9.24, 0.835, 20.747], [2.895, 2.501, 20.972], [1.918, 9.483, 24.908], [0.208, 9.518, 21.241], [3.062, 7.733, 24.485], [6.839, 0.732, 23.082], [4.31, 4.24, 22.898], [1.59, 0.733, 23.095], [3.396, 0.915, 16.086], [0.477, 2.482, 23.377], [5.418, 2.437, 21.19], [6.47, 6.17, 19.385], [2.856, 6.119, 20.95], [9.609, 9.479, 24.848], [8.313, 7.729, 24.474], [9.374, 4.188, 20.812], [7.166, 2.48, 24.896], [3.921, 0.738, 20.736], [4.043, 7.707, 20.745], [0.476, 9.482, 23.376], [1.393, 5.919, 19.552], [6.84, 4.232, 23.083], [2.44, 7.825, 18.789], [5.441, 6.053, 21.274], [0.155, 4.238, 19.295], [6.836, 7.73, 23.089], [3.062, 4.232, 24.484], [9.608, 5.98, 24.844], [8.313, 4.23, 24.472], [0.149, 5.985, 21.256], [8.161, 2.664, 20.358], [4.359, 5.983, 24.859], [4.947, 5.597, 14.629], [1.916, 5.983, 24.904], [4.116, 4.24, 20.778], [2.436, 0.711, 19.25], [8.219, 5.832, 20.479], [4.361, 9.485, 24.854], [5.722, 5.98, 23.38], [10.403, 0.19, 15.673], [5.65, 4.271, 19.44], [7.06, 5.732, 17.497], [6.356, 7.997, 15.108], [7.494, 0.39, 19.565], [3.856, 4.35, 14.2], [1.364, 8.394, 16.375], [10.036, 1.248, 14.498], [4.795, 2.914, 14.903], [7.158, 6.668, 13.003], [-0.038, 10.564, 13.046], [8.414, 4.831, 11.469], [7.552, 4.402, 15.093], [0.03, 7.746, 19.336], [0.351, 8.728, 14.555], [4.736, 7.33, 15.106], [6.755, 2.768, 14.122], [4.88, 2.787, 11.553], [1.57, 5.913, 17.399], [5.082, 0.75, 19.216], [3.528, 2.449, 16.475], [7.818, 4.397, 16.762], [2.811, 4.152, 15.495], [7.487, 8.098, 19.6], [3.718, 2.957, 12.661], [3.778, 7.255, 16.562]]}, "run_times": ["melt and quench of 2 cells with the learned potential PET-MAD, 64 runs (170 atoms): 2,165 to 5,495 s each on 4 vCPUs (AMD EPYC, Intel Xeon).", "r²SCAN relaxation, 128 runs (170 atoms): 115 to 897 s each on 16 vCPUs (AMD EPYC, Intel Xeon).", "HSE06 single point, 4 runs (170 atoms): 672 to 1,406 s each on 16 vCPUs (AMD EPYC, Intel Xeon)."]}